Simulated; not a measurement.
{"step": "cyclo[CCHCHCHCH]* → cyclo[CCCHCHCH]* + H*", "face": "HfN(100)", "about": "Part of a network of reactions for the thermal atomic layer deposition of HfN on itself. The slab was cut from the crystal at rev-vdW-DF2's lattice (a = 4.529 Å), and is 6.9 Å thick, with its lowest 50% of atoms held and Hf and N outermost. In rev-vdW-DF2 it had the lowest surface energy of 6 endings with the film's own formula, of 6 low-index faces that aren't polar, each in its smallest cell. In rev-vdW-DF2's tests of this slab with Cl, CO and an adatom, a finer k-mesh than the energies' moved an energy of adsorption by up to 0.02 eV (1.1%), a wider cell (where the site was the same) by 0.01 eV (0.6%), and more held layers by 0.07 eV (3.0%), where the percentages are of those energies' mean size. Its low work function can bring the program's warning of density in the vacuum, but 7.5 Å more vacuum moved the energies of NH₃, NH₂ and Br by at most 0.001 eV (0.1% of their binding). Vibrations are taken on a rigid slab, so by the reduced mass the stretch of a bond to one of its N, other than H's, can be a quarter or more too low.", "method": "Plane-wave PAW DFT in our DFT code. rev-vdW-DF2 made the structures and vibrations, from starts that learned potentials proposed, and r²SCAN+rVV10, optB88-vdW and RPBE are single points on those structures. optB88-vdW is close kin to rev-vdW-DF2, so their agreement shows little, and RPBE has no dispersion, so it binds large fragments too weakly. A star marks what is adsorbed. Each fragment is alone in its cell on a clean face, where a film that grows is crowded and rough. Energies are electronic, with no zero-point energy unless they say so. The slab is Hf40N40, with its lowest 40 atoms held, in a cell of 1.03 nm² by 25 Å, with a dipole correction. Its k-mesh is 2×2 shifted for structures and 3×3 for energies, which are extrapolated from a Gaussian smearing of 0.2 eV. Each energy had a search for lower electronic states. rev-vdW-DF2's also tested for a magnet, and the other methods have spin only where it found one. Wavenumbers are with the slab held still, so by the reduced mass the stretch of a bond to one of its atoms is too low, by up to about half where that atom is much the lighter. Reactants and products are each at their lowest found, and apart, from runs that aren't among those timed here. Atoms count as bonded within 1.22 times the sum of their covalent radii plus 0.1 Å, and hollows of different stacking aren't told apart.", "search": "The learned potential PET-MAD began 18 scans and 40 guesses with the bonds half made, and refined the lowest, which it also tried at 24 other places. Another learned potential climbed from 32 copies of the lowest tops. DFT tried 3 of the lowest paths, and a lower one may exist. Moves between sites and conformers are taken to be faster than the step. One calculator jumped between all these structures, which is the likely cause of any warning on its trajectory's energy.", "known_errors": ["Against 15 barriers of small molecules on Ru, Rh, Ir and NiAl, derived from measurements (three are those of functionals that match molecular beams, one of them RPBE), the mean absolute error was 0.41 eV (46% of the mean size) in rev-vdW-DF2, 0.50 (55%) in r²SCAN+rVV10, 0.35 (39%) in optB88-vdW and 0.16 (18%) in RPBE. On average rev-vdW-DF2 put the 7 from the gas 0.56 eV (77%) too low, the 5 splittings on the surface 0.29 eV (31%) too low and the 3 recombinations 0.28 eV (22%) too high. In rev-vdW-DF2, 29 differences between them of over 0.2 eV (0.87 on average) were 58% off, and 86% had the right sign. So rev-vdW-DF2 missed our pass mark (0.2 eV and 25%, with differences under 50% off and 85% right in sign). RPBE met it. Trends between faces are barely tested. No measured case had a halogen, a precursor or a large ligand, or was on Mo or a silicide.", "A random 162 steps were searched again on PET-MAD alone, about three times as hard and from another seed. In rev-vdW-DF2 its top was over 0.1 eV lower (about 14% of a typical barrier) in 24, and that much higher in 11. Only 10 of the lower ones were converged saddles that lead to the products, and those were at most 0.5 eV lower.", "As a test of the program alone, VASP made r²SCAN+rVV10 single points on the same structures for 1099 steps of smaller fragments without spin. Its barriers differed from our DFT code's by a mean 0.004 eV (0.6% of their mean size), and by at most 0.03."], "outcome": "The top is a saddle that was converged on DFT's forces, with a negative curvature along its mode. DFT relaxations from its two sides gave the structures before and after it. Those could stop at 0.05 eV/Å, so either may be a shelf and no true minimum.", "top_above_the_reactants_eV": {"rev-vdW-DF2": 1.73, "r²SCAN+rVV10": 1.66, "optB88-vdW": 1.72, "RPBE": 1.7, "range": "0.07 eV, 4% of their mean size (0.07 eV without RPBE)"}, "reaction_energy_eV": {"rev-vdW-DF2": 0.72, "r²SCAN+rVV10": 0.43, "optB88-vdW": 0.59, "RPBE": 0.54, "range": "0.29 eV, 51% of their mean size (0.29 eV without RPBE)", "signs": "agree"}, "rates": {"about": "By transition-state theory, at kT/h over the highest in free energy of the top and the two sides, with no tunnelling, diffusion or count of equivalent paths. Where two fragments meet, a constant is per site, and is to be multiplied by both coverages. The adsorbate's atoms vibrate harmonically on a rigid slab, with imaginary modes and those under 50 cm⁻¹ raised to that, which understates the entropy of what is loosely bound.", "°C": [200, 300, 400], "forward": {"rev-vdW-DF2_zero_point_change_to_the_top_eV": -0.14, "rev-vdW-DF2_prefactor_over_the_top_at_300_°C_per_s": "2.3e+12", "log10_rate_constant_per_s": {"rev-vdW-DF2": [-4.6, -1.6, 0.5], "r²SCAN+rVV10": [-3.9, -1.0, 1.0], "optB88-vdW": [-4.5, -1.5, 0.6], "RPBE": [-4.3, -1.4, 0.7], "range": [0.7, 0.6, 0.5], "range_without_RPBE": [0.7, 0.6, 0.5]}}, "backward": {"rev-vdW-DF2_zero_point_change_to_the_top_eV": -0.03, "rev-vdW-DF2_prefactor_over_the_top_at_300_°C_per_s": "7.2e+12", "log10_rate_constant_per_s": {"rev-vdW-DF2": [2.3, 4.2, 5.5], "r²SCAN+rVV10": [0.1, 2.3, 3.9], "optB88-vdW": [1.1, 3.2, 4.6], "RPBE": [0.7, 2.8, 4.4], "range": [2.2, 1.9, 1.6], "range_without_RPBE": [2.2, 1.9, 1.6]}}}, "in_rev-vdW-DF2": {"apart": {"cyclo[CCHCHCHCH]*": "C to 1 Hf (×3)", "cyclo[CCCHCHCH]*": "C to 2 Hf (×2); C to 1 Hf (×3)", "H*": "H to 1 Hf"}, "along_the_path": {"before": {"eV_against_the_top_on_the_structures_mesh": -1.56, "parting_C8–H9_Å": 1.09, "bonded": "C to 2 Hf; C to 1 Hf (×4)"}, "top": {"eV_against_the_top_on_the_structures_mesh": 0.0, "parting_C8–H9_Å": 1.71, "bonded": "C to 2 Hf (×2); C to 1 Hf (×3); H to 1 Hf"}, "after": {"eV_against_the_top_on_the_structures_mesh": -0.53, "parting_C8–H9_Å": 2.5, "bonded": "C to 2 Hf (×2); C to 1 Hf (×3); H to 2 Hf"}}, "at_the_top": {"bonds_to_the_slab_Å": {"C1–Hf(s)": [2.31, 2.39], "C2–Hf(s)": [2.57], "C4–Hf(s)": [2.71], "C6–Hf(s)": [2.53], "C8–Hf(s)": [2.25, 2.49], "H9–Hf(s)": [1.98]}, "own_bonds_Å": {"C1–C2": 1.44, "C2–H3": 1.09, "C2–C4": 1.41, "C4–H5": 1.09, "C4–C6": 1.42, "C6–H7": 1.09, "C1–C8": 1.48, "C6–C8": 1.43}, "bader_charge_e": -1.76, "bader_charges_e": {"C1": -0.56, "C2": -0.15, "H3": -0.01, "C4": -0.14, "H5": 0.02, "C6": -0.17, "H7": -0.0, "C8": -0.44, "H9": -0.31}, "work_function_eV": {"clean": 2.87, "with_it": 3.49}, "d_band_centre_of_the_bonded_atoms_when_clean_eV": 1.44, "largest_move_of_a_slab_atom_Å": 0.47, "wavenumbers_cm-1": "962i 135 152 213 226 339 406 592 620 704 768 789 806 826 856 959 1025 1067 1099 1149 1284 1306 1367 1382 3055 3069 3085", "structure_Å": "C1 0.00 0.00 1.93; C2 0.94 -0.88 2.57; H3 0.80 -1.96 2.71; C4 2.10 -0.19 2.98; H5 2.98 -0.61 3.47; C6 1.92 1.18 2.62; H7 2.67 1.96 2.77; C8 0.66 1.33 1.96; H9 -0.54 2.52 1.72; Hf(s) -1.32 -0.78 0.09; Hf(s) 1.65 0.15 0.33; Hf(s) 0.56 3.03 0.15"}}, "run_times": ["a search for a fragment's poses with the learned potential PET-MAD (89 atoms): 424 s on 16 vCPUs (AMD EPYC).", "a search for a step's saddles with the learned potential PET-MAD (89 atoms): 736 s on 16 vCPUs (Intel Xeon).", "rev-vdW-DF2 search for a saddle and its ends in our DFT code, with the learned potential PET-MAD choosing the steps, 2 runs (89 atoms): 628 to 1,251 s each on 16 vCPUs (AMD EPYC, Intel Xeon).", "rev-vdW-DF2 relaxation of a slab in our DFT code (80 atoms): 41 s on 16 vCPUs (AMD EPYC).", "rev-vdW-DF2 single point on a slab in our DFT code, with a search for lower electronic states, 3 runs (80 to 89 atoms): 50 to 669 s each on 16 vCPUs (AMD EPYC, Intel Xeon).", "r²SCAN+rVV10 single point on a slab in our DFT code, with a search for lower electronic states, 2 runs (80 to 89 atoms): 185 to 187 s each on 16 vCPUs (AMD EPYC, Intel Xeon).", "optB88-vdW single point on a slab in our DFT code, with a search for lower electronic states, 2 runs (80 to 89 atoms): 68 to 115 s each on 16 vCPUs (AMD EPYC).", "RPBE single point on a slab in our DFT code, with a search for lower electronic states, 2 runs (80 to 89 atoms): 60 to 74 s each on 16 vCPUs (AMD EPYC).", "searches for saddles and their ends with a learned potential, and not DFT (89 atoms): 19 s on one shared H100.", "rev-vdW-DF2 force constants of an adsorbate by finite differences in our DFT code, 2 runs (89 atoms): 593 to 1,482 s each on 16 vCPUs (AMD EPYC, Intel Xeon)."]}